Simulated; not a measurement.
{"formula": "CsCuZrS3", "space_group": "Cmcm", "property": "relaxed structure and ground state", "method": {"name": "optB88-vdW", "program": "VASP 6.6.1", "in_general": "The crystal is relaxed with density functional theory in VASP, a plane-wave PAW code, using optB88-vdW, a nonlocal van der Waals functional, with spin. DFT starts from a learned potential's guess (PET-MAD or PET-OMat) where that lies near the starting structure, and from the starting structure too where the guess goes far. A few collinear magnetic orders are tried wherever a moment survives, and the relaxation keeps the starting symmetry unless such an order lowers it. All this is at 0 K, for perfectly ordered crystals, without zero-point energy, spin–orbit coupling or a Hubbard U. VASP gives the energies, forces and stresses, and our own optimiser moves the atoms and the cell, with the stress corrected for the finite cutoff."}, "structure": {"cell": {"a": 3.79, "b": 15.344, "c": 9.862}, "sites": [["Cs", "4c", 0, 0.2575, 0.25], ["Cu", "4c", 0, 0.5353, 0.25], ["Zr", "4a", 0, 0, 0], ["S", "4c", 0, 0.9445, 0.25], ["S", "8f", 0, 0.3876, 0.5498]], "relaxed_in": "optB88-vdW", "starting_structure": "a calculated one from the Alexandria database", "before_relaxation": {"space_group": "Cmcm", "cell": {"a": 3.808, "b": 15.649, "c": 9.885}, "sites": [["Cs", "4c", 0, 0.2571, 0.25], ["Cu", "4c", 0, 0.532, 0.25], ["Zr", "4a", 0, 0, 0], ["S", "4c", 0, 0.9441, 0.25], ["S", "8f", 0, 0.3905, 0.5526]]}}, "values": {"volume_Å3_per_atom": 23.89, "density_g_per_cm3": 4.45, "formation_energy_eV_per_atom": -1.427, "band_gap_eV": 0.68, "least_direct_gap_eV": 0.68, "magnetic_order": "none"}, "notes_on_the_results": {"notes": ["Relaxed CsCuZrS₃: space group Cmcm, 12 atoms in the primitive cell, 23.89 Å³ per atom, 4.45 g/cm³", "Neighbours: Cs has 8 S (2 at 3.44, 4 at 3.53 and 2 at 3.57 Å). Cu has 4 S (2 at 2.30 and 2 at 2.35 Å) and 4 Zr at 3.16 Å [CuS₄ tetrahedron, angles 107 to 118°]. Zr has 6 S at 2.61 Å and 4 Cu at 3.16 Å [ZrS₆ octahedron, angles 87 to 93°]. S1 has 2 Cu at 2.35 Å (107° apart), 2 Zr at 2.61 Å and 2 Cs at 3.44 Å. S2 has 1 Cu at 2.30 Å, 2 Zr at 2.61 Å and 3 Cs (2 at 3.53 and 1 at 3.57 Å). The shortest Cs–Cs distance is 3.79 Å, Cu–Cu 3.79 Å, Zr–Zr 3.79 Å and Cs–Cu 3.90 Å.", "Formation energy: −1.427 eV per atom, from bcc Cs (space group Im-3m), fcc Cu (space group Fm-3m), hcp Zr (space group P6_3/mmc) and orthorhombic S₈ (space group Fddd).", "Magnetism: no moments survive from a start with parallel spins.", "Band gap (optB88-vdW): 0.68 eV, direct, at Γ."]}, "run_times": {"this_calculation": ["The learned potential PET-MAD, first guess at the structure, which DFT may not use (12 atoms): 10 s on 4 vCPUs (Intel Xeon).", "VASP, optB88-vdW single point, 2 runs (12 atoms): 77 s (20 k-points, spin-polarised, light settings) and 1.7 min (80 k-points) on 16 vCPUs (AMD EPYC).", "The learned potential PET-OMat, finite-difference Hessian to precondition DFT's relaxation (12 atoms): 8 s on 4 vCPUs (AMD EPYC).", "VASP, optB88-vdW relaxation (12 atoms, 48 k-points, 4 steps): 4.6 min on 16 vCPUs (AMD EPYC).", "VASP, optB88-vdW single point with band energies (12 atoms, 80 k-points, bands at 107 k-points): 3.7 min on 16 vCPUs (Intel Xeon).", "Together these used 3.0 vCPU-hours."]}}